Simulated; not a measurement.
{"material": "amorphous SiO₂/largely crystalline HfO₂ with an oxide layer of 75% Nb and 25% Mg", "family": "dipole layers between amorphous silica and largely crystalline hafnia", "design": {"dopant": "Mg", "codopant": "Nb", "share": 75}, "added_cations_1e14_per_cm2": {"Mg": 1.81, "Nb": 5.44}, "method": "Learned potentials made this structure. NEP89 quenched the two films, and PET-MAD relaxed them, and then, with every mass set to 25 u, melted the middle of the stack at 5000 K, held it at 3200 K for 4.5 ps, cooled it to 1400 K in 9 ps and then to 100 K, and relaxed it. r²SCAN at 500 eV (PAW, Γ point, dipole correction) then relaxed it for up to 12 steps, towards 0.12 eV/Å. Atoms tagged 0 stayed where the potentials put them, and those tagged 2 moved as one body. The undoped stacks' and crystalline oxides' values were calculated beforehand in the DFT code, with the same PAW files. A threshold shift is the vacuum step of a blank, which is the same stack with a layer of HfO₂, less this stack's.", "check_against_measurements": "This method missed its check: for six elements, differences between mean shifts were 0.32 V off, where 0.25 was allowed and predicting no change gives 0.44. That supports a large change's direction, and not its size. The other quantities are unchecked. No measured shift was compared for Nb.", "limits": "There is no silicon channel, gate metal or fixed charge, and the layer was put at the interface by hand. The potentials have no explicit long-range electrostatics. PET-MAD's energies favour large dipoles more than r²SCAN's do, so it probably exaggerates differences between layers. The slab's free faces can set its gap. The melt's height is fixed by an assumed volume for each oxide, which the added thickness mostly repeats.", "note": "This is one small glass. Its step scatters from glass to glass by 0.6 to 1.2 V, depending on the layer, so only the mean of many is a prediction. A state's shares are as the DFT code divides it among the atoms, and another division would give other shares.", "zero_of_the_shifts": "The blank only adds HfO₂ to HfO₂, which should shift nothing, yet its vacuum step lies 0.26 ± 0.05 V from that of the stack with no layer, for an unknown cause. So the zero of these shifts is unsure by about that much, and those from the blank were mostly more negative than the measured ones. This layer's mean shift is negative from the blank and positive from the stack with no layer, so the calculation doesn't show which way it moves a threshold.", "threshold_shift_of_all_cells_V": {"mean": -0.23, "standard_error": 0.07, "cells": 128, "mean_from_the_stack_with_no_layer": 0.035}, "r2SCAN": {"vacuum_step_hafnia_less_silica_eV": -0.978, "slab_gap_eV": 2.95, "highest_filled_state_shares": {"O": 0.95, "Si": 0.0, "Hf": 0.05, "Nb": 0.0, "Mg": 0.0}, "lowest_empty_state_shares": {"O": 0.3, "Si": 0.01, "Hf": 0.01, "Nb": 0.67, "Mg": 0.0}, "threshold_shift_V": -0.029, "largest_force_left_eV_per_angstrom": 1.339, "dopants": {"Mg": {"effective_coordination_number": 4.62, "oxygen_bond_angstrom": 2.052, "share_of_its_oxygens_on_Si": 0.1, "share_of_its_oxygens_on_Hf": 0.9}, "Nb": {"effective_coordination_number": 4.95, "oxygen_bond_angstrom": 1.937, "share_of_its_oxygens_on_Si": 0.19, "share_of_its_oxygens_on_Hf": 0.69}}, "Si_O_Si_bridges": 44, "oxygens_on_one_Si": 8, "O_O_bonds": 0}, "structure_from_the_learned_potentials": {"cell_angstrom": [10.5, 10.5, 29.0], "elements": "O Si O Si O O O O O O Si O Si O O O O Si O Si O O O Si O O Si O O O O Si Si Si O O Si O Si O O O O O O O Si Si Si O Si O Si Si O Si O O O O Si O Si Si O O O O O O Si O O Hf O O Hf Hf Hf Hf O Hf O O Hf O Hf Hf Hf Hf O Hf O O O Hf O O Hf Hf O O O O O O O O O O O Hf Hf O O O O O Hf O Hf Hf O Hf Hf O O O Hf O O O O O O O Hf O O O O O O O Nb O O O O Nb O O O O Nb O Nb Nb Mg O O O O Nb O Mg O O O", "tags": "0111001110100100101001000110011000001110001100011101000001111011111110112112122221121222211112211221122221221212112122212112111222211211111212111111111111111111111111111", "positions_angstrom": [[3.092, 1.121, 7.472], [1.357, 9.06, 10.422], [5.393, 6.23, 9.451], [6.362, 9.134, 10.898], [2.183, 6.984, 5.681], [3.866, 6.94, 7.722], [1.91, 2.113, 9.649], [0.164, 8.059, 9.954], [4.196, 2.076, 11.003], [9.058, 6.115, 8.39], [3.874, 7.971, 12.103], [5.565, 9.463, 7.314], [1.804, 0.98, 8.438], [10.388, 5.57, 10.385], [3.583, 2.873, 5.658], [0.832, 9.074, 6.32], [8.85, 3.472, 10.632], [8.568, 6.41, 6.88], [1.824, 10.057, 9.24], [7.041, 9.083, 7.875], [3.903, 4.361, 7.955], [6.438, 6.962, 14.374], [1.005, 6.893, 7.993], [4.42, 4.039, 6.441], [9.868, 6.897, 5.99], [7.515, 9.676, 11.946], [5.664, 1.408, 11.061], [9.535, 0.22, 5.311], [8.294, 2.97, 7.941], [1.741, 1.513, 12.252], [5.409, 7.937, 11.453], [8.001, 0.454, 5.844], [0.483, 0.132, 6.046], [3.167, 1.306, 5.867], [6.786, 10.088, 5.106], [8.024, 4.979, 6.257], [3.51, 5.149, 11.527], [7.69, 5.787, 11.11], [9.142, 4.98, 11.268], [7.524, 7.674, 7.122], [7.779, 2.079, 5.666], [0.487, 0.898, 7.493], [7.064, 8.84, 9.47], [9.713, 5.084, 12.775], [7.997, 10.326, 7.373], [5.934, 3.531, 6.648], [3.774, 6.914, 6.077], [7.751, 3.034, 9.494], [2.585, 2.359, 11.137], [2.735, 8.462, 11.051], [7.532, 3.424, 6.589], [3.427, 6.438, 12.498], [3.947, 5.738, 8.828], [5.308, 9.598, 5.717], [4.627, 8.132, 5.366], [0.841, 7.464, 6.469], [4.285, 0.281, 5.299], [6.883, 1.745, 10.015], [5.321, 10.364, 10.764], [0.569, 9.815, 11.604], [0.714, 0.366, 12.784], [4.343, 5.45, 5.613], [10.409, 6.651, 9.184], [6.25, 5.319, 10.476], [6.615, 4.148, 9.436], [1.166, 6.119, 14.455], [5.101, 4.757, 11.503], [2.942, 5.64, 10.059], [9.672, 0.747, 13.191], [1.712, 0.873, 5.235], [10.138, 5.45, 14.318], [6.372, 1.578, 12.569], [3.592, 3.015, 21.887], [1.207, 8.294, 18.63], [1.353, 10.197, 14.134], [8.793, 8.262, 23.842], [7.6, 6.545, 15.942], [10.09, 3.01, 23.47], [2.178, 8.263, 22.369], [4.842, 3.011, 23.471], [6.313, 10.011, 22.079], [6.534, 1.081, 18.523], [2.569, 3.86, 11.792], [8.842, 6.51, 21.884], [9.103, 9.975, 19.82], [8.792, 1.264, 23.841], [10.089, 6.51, 23.469], [10.091, 10.01, 23.47], [7.427, 1.261, 22.366], [1.146, 4.768, 18.429], [2.436, 8.226, 20.211], [3.812, 3.012, 19.75], [7.707, 1.214, 20.246], [8.842, 10.01, 21.884], [3.544, 8.264, 23.845], [6.44, 4.778, 18.563], [6.847, 9.93, 14.534], [3.543, 4.767, 23.846], [2.177, 4.764, 22.37], [3.886, 6.552, 19.757], [2.609, 6.723, 18.126], [0.734, 4.761, 23.892], [3.543, 1.264, 23.844], [8.793, 4.762, 23.842], [1.064, 6.513, 22.081], [10.193, 8.189, 20.058], [8.843, 3.011, 21.883], [5.986, 8.26, 23.89], [2.407, 10.086, 18.015], [6.315, 3.01, 22.081], [10.494, 3.008, 18.096], [4.841, 10.01, 23.471], [1.14, 1.209, 18.629], [5.274, 9.876, 18.277], [5.985, 1.26, 23.892], [7.899, 6.376, 18.087], [1.064, 3.011, 22.082], [1.064, 10.013, 22.082], [7.428, 4.761, 22.366], [10.177, 1.301, 20.038], [2.176, 1.262, 22.37], [9.129, 6.465, 19.74], [7.654, 8.188, 20.138], [7.427, 8.261, 22.367], [5.407, 8.437, 14.886], [2.405, 1.368, 20.227], [4.876, 3.556, 17.92], [3.592, 10.012, 21.886], [4.84, 6.51, 23.47], [6.313, 6.51, 22.079], [3.593, 6.514, 21.886], [7.746, 9.95, 18.323], [1.398, 8.333, 16.374], [0.735, 8.261, 23.894], [10.186, 4.718, 19.956], [5.014, 1.432, 19.747], [9.05, 2.999, 19.776], [5.394, 6.556, 18.308], [4.983, 4.749, 20.061], [0.735, 1.26, 23.894], [5.803, 1.566, 16.616], [5.985, 4.76, 23.892], [5.005, 8.222, 20.056], [4.64, 3.329, 14.989], [4.16, 2.386, 16.515], [6.553, 8.178, 16.638], [4.06, 8.85, 13.438], [0.0, 9.973, 18.363], [2.412, 4.71, 20.016], [1.82, 10.235, 15.969], [7.041, 4.264, 13.499], [7.686, 4.78, 20.2], [9.938, 4.185, 15.258], [7.606, 2.93, 18.318], [6.66, 3.364, 14.885], [0.116, 6.495, 18.198], [7.745, 0.475, 13.366], [2.242, 6.545, 15.971], [9.781, 2.536, 16.086], [9.225, 6.67, 14.923], [0.647, 1.078, 16.396], [3.898, 7.148, 15.59], [7.982, 1.959, 14.893], [6.313, 8.351, 18.632], [6.892, 4.664, 16.301], [3.864, 10.048, 19.852], [3.411, 0.702, 15.765], [2.686, 2.516, 17.955], [2.094, 4.785, 16.6]]}, "structure_after_r2SCAN": {"cell_angstrom": [10.5, 10.5, 29.0], "elements": "O Si O Si O O O O O O Si O Si O O O O Si O Si O O O Si O O Si O O O O Si Si Si O O Si O Si O O O O O O O Si Si Si O Si O Si Si O Si O O O O Si O Si Si O O O O O O Si O O Hf O O Hf Hf Hf Hf O Hf O O Hf O Hf Hf Hf Hf O Hf O O O Hf O O Hf Hf O O O O O O O O O O O Hf Hf O O O O O Hf O Hf Hf O Hf Hf O O O Hf O O O O O O O Hf O O O O O O O Nb O O O O Nb O O O O Nb O Nb Nb Mg O O O O Nb O Mg O O O", "tags": "0111001110100100101001000110011000001110001100011101000001111011111110112112122221121222211112211221122221221212112122212112111222211211111212111111111111111111111111111", "positions_angstrom": [[3.092, 1.121, 7.472], [1.147, 9.167, 10.299], [5.43, 6.128, 9.429], [6.09, 9.106, 10.782], [2.183, 6.984, 5.681], [3.866, 6.94, 7.722], [1.846, 2.093, 9.647], [0.015, 8.082, 9.895], [4.118, 2.134, 10.968], [9.058, 6.115, 8.39], [3.603, 8.023, 12.079], [5.565, 9.463, 7.314], [1.804, 0.98, 8.438], [10.343, 5.566, 10.412], [3.583, 2.873, 5.658], [0.832, 9.074, 6.32], [8.882, 3.31, 10.499], [8.568, 6.41, 6.88], [1.856, 10.001, 9.117], [7.041, 9.083, 7.875], [3.903, 4.361, 7.955], [6.294, 7.017, 13.779], [1.005, 6.893, 7.993], [4.42, 4.039, 6.441], [9.868, 6.897, 5.99], [7.204, 9.608, 11.891], [5.542, 1.381, 10.995], [9.535, 0.22, 5.311], [8.294, 2.97, 7.941], [1.642, 1.53, 12.24], [5.04, 7.97, 11.248], [8.001, 0.454, 5.844], [0.483, 0.132, 6.046], [3.167, 1.306, 5.867], [6.786, 10.088, 5.106], [8.024, 4.979, 6.257], [3.398, 5.184, 11.509], [7.678, 5.582, 11.137], [9.139, 4.775, 11.204], [7.524, 7.674, 7.122], [7.779, 2.079, 5.666], [0.487, 0.898, 7.493], [6.963, 8.813, 9.456], [9.7, 4.48, 12.691], [7.997, 10.326, 7.373], [5.934, 3.531, 6.648], [3.774, 6.914, 6.077], [7.696, 2.905, 9.466], [2.5, 2.377, 11.132], [2.367, 8.577, 11.185], [7.532, 3.424, 6.589], [3.212, 6.472, 12.454], [3.947, 5.738, 8.828], [5.308, 9.598, 5.717], [4.627, 8.132, 5.366], [0.841, 7.464, 6.469], [4.285, 0.281, 5.299], [6.847, 1.606, 10.008], [5.113, 10.382, 10.623], [0.22, 10.18, 11.132], [0.53, 0.374, 12.53], [4.343, 5.45, 5.613], [10.392, 6.63, 9.182], [6.201, 5.211, 10.516], [6.51, 3.968, 9.547], [1.091, 5.728, 14.122], [4.993, 4.798, 11.544], [2.907, 5.697, 10.024], [9.556, 0.795, 13.169], [1.712, 0.873, 5.235], [10.14, 4.998, 14.183], [6.179, 1.542, 12.541], [2.931, 2.499, 21.252], [0.636, 7.75, 17.981], [1.143, 9.809, 13.576], [8.131, 7.746, 23.206], [7.178, 5.819, 15.193], [9.428, 2.494, 22.835], [1.517, 7.747, 21.734], [4.18, 2.495, 22.836], [5.652, 9.495, 21.444], [5.838, 0.692, 17.729], [2.448, 3.892, 11.725], [8.18, 5.994, 21.249], [8.46, 9.42, 19.186], [8.131, 0.748, 23.206], [9.428, 5.994, 22.834], [9.429, 9.494, 22.835], [6.765, 0.745, 21.731], [0.529, 3.991, 17.556], [1.748, 7.647, 19.621], [3.14, 2.559, 19.162], [7.0, 0.732, 19.59], [8.18, 9.494, 21.249], [2.882, 7.748, 23.21], [5.89, 4.279, 18.034], [6.862, 9.791, 14.509], [2.882, 4.252, 23.211], [1.516, 4.248, 21.735], [3.355, 6.079, 19.195], [2.352, 6.528, 17.478], [0.072, 4.245, 23.257], [2.882, 0.748, 23.209], [8.132, 4.247, 23.207], [0.403, 5.997, 21.446], [9.535, 7.597, 19.331], [8.182, 2.495, 21.248], [5.325, 7.744, 23.255], [1.89, 9.645, 17.494], [5.653, 2.494, 21.446], [9.747, 2.293, 17.45], [4.179, 9.494, 22.836], [0.484, 0.66, 18.053], [4.732, 9.357, 17.072], [5.324, 0.745, 23.257], [7.593, 5.462, 17.388], [0.402, 2.495, 21.447], [0.403, 9.497, 21.446], [6.766, 4.245, 21.731], [9.535, 0.717, 19.473], [1.515, 0.746, 21.735], [8.66, 5.785, 19.058], [6.999, 7.722, 19.479], [6.765, 7.746, 21.732], [5.357, 8.331, 14.761], [1.759, 0.888, 19.616], [4.247, 3.07, 17.464], [2.931, 9.496, 21.251], [4.179, 5.994, 22.835], [5.652, 5.995, 21.444], [2.931, 5.998, 21.251], [7.097, 9.571, 17.719], [1.184, 7.909, 15.721], [0.074, 7.745, 23.259], [9.688, 4.05, 19.195], [4.287, 0.838, 18.919], [8.386, 2.394, 19.154], [4.993, 6.104, 17.879], [4.398, 4.255, 19.548], [0.074, 0.744, 23.259], [5.19, 1.56, 15.834], [5.324, 4.244, 23.257], [4.299, 7.961, 19.299], [4.034, 3.156, 14.23], [3.399, 2.426, 15.864], [6.476, 7.451, 16.238], [3.908, 8.864, 13.417], [-0.584, 9.414, 17.76], [1.839, 4.267, 19.214], [1.524, 9.812, 15.442], [6.927, 4.298, 13.604], [7.16, 4.247, 19.634], [10.22, 3.774, 15.269], [6.954, 2.445, 17.717], [6.002, 2.957, 14.42], [-0.168, 5.889, 17.546], [7.639, 0.335, 13.286], [2.286, 6.188, 15.563], [9.442, 2.025, 15.453], [9.026, 6.055, 14.676], [0.141, 0.44, 15.81], [3.926, 6.802, 15.198], [7.623, 1.821, 14.654], [5.72, 7.976, 17.994], [6.021, 4.194, 15.863], [3.176, 9.631, 19.168], [2.828, 0.686, 15.33], [1.874, 2.208, 17.395], [2.247, 4.333, 16.113]]}, "run_times": ["melt and quench of 2 cells with the learned potential PET-MAD, 64 runs (169 atoms): 3,470 to 7,090 s each on 4 vCPUs (AMD EPYC, Intel Xeon).", "r²SCAN relaxation, 128 runs (169 atoms): 114 to 1,054 s each on 16 vCPUs (AMD EPYC, Intel Xeon).", "HSE06 single point, 4 runs (169 atoms): 475 to 845 s each on 16 vCPUs (AMD EPYC, Intel Xeon)."]}